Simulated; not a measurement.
{"formula": "Ni5RhPt4", "space_group": "P4/mmm", "property": "electric field gradients and quadrupole couplings", "method": {"name": "r²SCAN", "program": "our DFT code", "known_error": "These runs use our DFT code's usual PAW data, as the ground state did."}, "notes": ["The gradients are for atoms at rest. Vzz is the tensor's principal value of largest size. A coupling is the size of eQVzz/h, for the isotope's tabulated quadrupole moment Q (Stone, IAEA, INDC(NDS)-0833, 2021). A site's number counts its element's sites in the structure's order.", "Spin–orbit coupling is left out, which can move the gradients at and beside Pt. In our tests it moved some heavy elements' by next to nothing, and Bi's in Bi₂Se₃ by over half.", "The gradients are those of the magnetic state, whose order, uneven filling of the orbitals or slight distortion can give a site a gradient or an asymmetry that the structure's symmetry forbids. Where it makes a site's atoms differ, the largest is given. An NQR line leaves out the hyperfine field of that order, which would split it.", "The remaining notes are on the crystal's structure and ground state.", "The magnetic orders were compared without spin–orbit coupling, which is strong on Rh, and can change which is lowest.", "r²SCAN can give a metal moments that are too large, or that the real one lacks, and can choose the wrong order."], "caution": "Some of these results are doubtful; see the notes after them.", "structure": {"cell": {"a": 2.694, "c": 17.907}, "sites": [["Ni", "1a", 0, 0, 0], ["Ni", "2g", 0, 0, 0.201], ["Ni", "2g", 0, 0, 0.4029], ["Rh", "1d", 0.5, 0.5, 0.5], ["Pt", "2h", 0.5, 0.5, 0.1008], ["Pt", "2h", 0.5, 0.5, 0.3009]], "relaxed_in": "r²SCAN", "starting_structure": "a calculated one from the Alexandria database"}, "values": {"sites": {"Ni1": {"Vzz_1e21_V_per_m2": 2.44, "asymmetry": 0.0, "isotope": "61Ni", "quadrupole_coupling_size_MHz": 9.56, "highest_NQR_line_MHz": 4.78}, "Ni2": {"Vzz_1e21_V_per_m2": 4.07, "asymmetry": 0.0, "isotope": "61Ni", "quadrupole_coupling_size_MHz": 15.9, "highest_NQR_line_MHz": 7.97}, "Ni3": {"Vzz_1e21_V_per_m2": -1.99, "asymmetry": 0.0, "isotope": "61Ni", "quadrupole_coupling_size_MHz": 7.79, "highest_NQR_line_MHz": 3.9}, "Rh": {"Vzz_1e21_V_per_m2": -0.21, "asymmetry": 0.0}, "Pt1": {"Vzz_1e21_V_per_m2": 5.98, "asymmetry": 0.0, "Vzz_axis": "along c"}, "Pt2": {"Vzz_1e21_V_per_m2": 7.28, "asymmetry": 0.0, "Vzz_axis": "along c"}}}, "ground_state": {"method": "r²SCAN", "program": "our DFT code", "energy_above_hull_meV_per_atom": 14, "magnetic_order": "ferromagnetic"}, "notes_on_the_results": {"notes": ["By Löwdin's projections in our DFT code, Pt1's d orbitals hold 9.02 electrons, and dxy + dx²−y² − (dxz + dyz)/2 − dz² is −0.09, with z along the axis of Vzz; Pt2's d orbitals hold 9.03 electrons, and dxy + dx²−y² − (dxz + dyz)/2 − dz² is −0.09, with z along the axis of Vzz. These counts move charge from anions to cations, so they compare only between sites with like neighbours, and to about 0.03 electron. A positive imbalance makes Vzz more positive, but uneven p orbitals, which aren't counted, often outweigh it.", "The gradient at Pt1 and Pt2 is what is left of large parts that cancel.", "The gradient at Ni1, Ni2 and Ni3 is less sure than the known error says. In our repeats of gradients over 0.3 × 10²¹ V/m² that passed our other checks, our DFT code's and VASP's sizes differed by over a quarter at 17 of 48 sites of Ni, against 4% of the sites of most other elements.", "At Ni1, Ni2, Ni3 and Rh, a coarser mesh of k-points may change the gradient by up to a quarter, or by 0.04 × 10²¹ V/m² where it is small.", "We haven't compared a gradient at Pt1 and Pt2 with measurement, so the known error doesn't cover it."]}, "run_times": {"this_property": ["Our DFT code, r²SCAN single point with electric field gradients (10 atoms, 3,072 k-points, spin-polarised): 61 s on 16 vCPUs (Intel Xeon).", "Our DFT code, r²SCAN single point with electric field gradients on a coarser k-mesh as a check (10 atoms, 1,444 k-points, spin-polarised): 4.5 min on 4 vCPUs (Intel Xeon).", "Our DFT code, r²SCAN single point (10 atoms, 676 k-points, spin-polarised): 2.5 min on 4 vCPUs (AMD EPYC).", "Together these used 44 vCPU-minutes."]}}